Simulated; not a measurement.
{"formula": "SrV2O6", "space_group": "C2/c", "property": "effective masses", "method": {"name": "r²SCAN without spin–orbit coupling or phonons, as the bare bands' conductivity masses, averaged over each edge's carriers at 300 K", "program": "The DFT code and BoltzTraP2 26.3.1"}, "notes": ["A carrier's mass is the harmonic mean over directions.", "The distance to the next band is the least at one k-point, among the states within 0.1 eV of the edge.", "Coordinates of k are in the reciprocal axes of the conventional cell.", "The remaining notes are on the crystal's structure and ground state.", "In our tests on thirteen oxides of pentavalent V, the gap in r²SCAN was from 13% narrower than the measured one to 30% wider, and more often wider."], "caution": "Some of these results are doubtful; see the notes after them.", "structure": {"cell": {"a": 10.845, "b": 10.483, "c": 5.916, "beta": 109.01}, "sites": [["Sr", "4e", 0, 0.1231, 0.25], ["V", "8f", 0.2013, 0.4263, 0.2308], ["O", "8f", 0.1366, 0.0597, 0.6651], ["O", "8f", 0.1408, 0.4942, 0.45], ["O", "8f", 0.1598, 0.2757, 0.2019]], "relaxed_in": "r²SCAN", "starting_structure": "a calculated one from the Alexandria database"}, "values": {"electron_mass_mₑ": 3.4, "electron_masses_by_direction_mₑ": {"at 3° from c": 1.7, "along b": 4.7, "at 3° from the normal to the bc plane": 12}, "electron_density_of_states_mass_mₑ": 5.7, "effective_density_of_conduction_states_at_300_K_per_cm3": 3.4e+20, "conduction_bottom_at": "near k = (0.21, 0, −0.52)", "distance_to_the_next_conduction_band_eV": 0.0, "hole_mass_mₑ": 11, "hole_masses_by_direction_mₑ": {"at 19° from c": 7.6, "along b": 14, "at 19° from the normal to the bc plane": 15}, "hole_density_of_states_mass_mₑ": 14, "effective_density_of_valence_states_at_300_K_per_cm3": 1.3e+21, "valence_top_at": "near k = (0.02, 0, 0.24)", "distance_to_the_next_valence_band_eV": 0.0}, "ground_state": {"method": "r²SCAN", "program": "dft", "energy_above_hull_meV_per_atom": 22, "magnetic_order": "none"}, "notes_on_the_results": {"notes": ["HSE06 puts the valence top at Γ, so the holes' masses may differ from these.", "A check of the slopes at some points suggests that the interpolation makes the holes about 10% too heavy.", "The remaining notes are on the crystal's structure and ground state.", "The crystal lies 22 meV per atom above another structure of this formula, a measured one (COD 1540209) in space group Pnma."], "on_the_method": {"known_error": "We have no test on bands as narrow as its electrons' and holes', whose masses depend strongly on the functional, and whose real carriers often hop as small polarons."}}, "run_times": {"this_property": ["r²SCAN single point with band energies, 5 runs (18 atoms, 36 k-points): from 8 s (bands at 51 k-points) to 19 s (bands at 320 k-points) on 16 vCPUs (AMD EPYC), summing to 79 s.", "r²SCAN single point with band energies, 2 runs (18 atoms, 36 k-points): 10 s (bands at 12 k-points) and 10 s (bands at 2 k-points) on 4 vCPUs (AMD EPYC).", "BoltzTraP2, band interpolation and Boltzmann transport (18 atoms, 13 bands, 584 irreducible k-points): 22 s on 4 vCPUs (AMD EPYC).", "Together these used 24 vCPU-minutes."]}}